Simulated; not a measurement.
{"formula": "C31H16BF13N2", "space_group": "P1", "property": "Bader charges", "method": {"name": "r²SCAN+rVV10, with Bader's analysis of the density", "program": "our DFT code", "known_error": "In our tests on over 100 crystals, our DFT code's and VASP's mean charges of an element differed by 0.01 e in the median, and by about 0.3 e at most, in perchlorates, where our DFT code's match a calculation with all the electrons."}, "notes": ["Sites are numbered by element in the order of the structure's list, and are given only where an element's atoms differ by 0.05 e or more.", "A Bader charge is not an oxidation state: in a salt it's usually smaller, and in an alloy it also counts how the atoms share the space.", "Our own script averages the atoms' charges, and gives any maximum of the density on a bond between two like atoms of a non-metal or metalloid to those atoms."], "caution": "The crystal's structure or ground state is in some doubt; see the notes after the results.", "values": {"mean_charges_e": {"C": 0.28, "H": 0.07, "B": 2.43, "N": -1.51, "F": -0.7}, "charges_of_unlike_sites_e": {"C1": 0.48, "C2": 0.41, "C3": -0.01, "C4": 0.01, "C5": 0.0, "C6": 0.04, "C7": -0.01, "C8": 1.82, "C9": 1.81, "C10": -0.01, "C11": 0.41, "C12": -0.01, "C13": -0.01, "C14": -0.01, "C15": 0.48, "C16": -0.03, "C17": 0.0, "C18": 0.01, "C19": 0.01, "C20": 0.66, "C21": 0.66, "C22": -0.03, "C23": -0.01, "C24": 0.64, "C25": -0.01, "C26": 0.6, "C27": -0.01, "C28": 0.62, "C29": -0.01, "C30": 0.09, "C31": -0.01, "H1": 0.1, "H2": 0.05, "H3": 0.04, "H4": 0.1, "H5": 0.08, "H6": 0.03, "H7": 0.04, "H8": 0.08, "H9": 0.03, "H10": 0.04, "H11": 0.12, "H12": 0.08, "H13": 0.11, "H14": 0.08, "H15": 0.07, "H16": 0.07, "F1": -0.68, "F2": -0.68, "F3": -0.68, "F4": -0.67, "F5": -0.67, "F6": -0.86, "F7": -0.69, "F8": -0.86, "F9": -0.66, "F10": -0.66, "F11": -0.67, "F12": -0.68, "F13": -0.67}, "mean_basin_volumes_Å3": {"C": 9.4, "H": 6.3, "B": 1.2, "N": 12.3, "F": 15.5}}, "structure": {"cell": {"a": 7.189, "b": 9.824, "c": 9.965, "alpha": 92.05, "beta": 100.52, "gamma": 109.82}, "sites": [["C", "1a", 0, 0, 0], ["C", "1a", 0.0101, 0.9021, 0.7983], ["C", "1a", 0.0367, 0.5251, 1.0026], ["C", "1a", 0.0635, 0.0871, 0.1326], ["C", "1a", 0.0894, 0.4132, 0.9502], ["C", "1a", 0.0977, 0.8889, 0.6868], ["C", "1a", 0.1787, 0.2625, 0.3807], ["C", "1a", 0.1985, 0.6495, 0.0929], ["C", "1a", 0.237, 0.3541, 0.515], ["C", "1a", 0.2496, 0.1091, 0.2195], ["C", "1a", 0.2936, 0.9793, 0.6813], ["C", "1a", 0.3065, 0.1959, 0.3431], ["C", "1a", 0.3703, 0.8763, 0.4583], ["C", "1a", 0.4186, 0.9759, 0.586], ["C", "1a", 0.5864, 0.1603, 0.755], ["C", "1a", 0.6011, 0.0882, 0.635], ["C", "1a", 0.6284, 0.7297, 0.7247], ["C", "1a", 0.692, 0.4043, 0.8867], ["C", "1a", 0.7405, 0.2881, 0.8374], ["C", "1a", 0.7451, 0.5658, 0.3512], ["C", "1a", 0.7844, 0.7124, 0.336], ["C", "1a", 0.8025, 0.9056, 0.9408], ["C", "1a", 0.806, 0.841, 0.8162], ["C", "1a", 0.8207, 0.5253, 0.4756], ["C", "1a", 0.8389, 0.5221, 0.9695], ["C", "1a", 0.8973, 0.8156, 0.4457], ["C", "1a", 0.9424, 0.2962, 0.8669], ["C", "1a", 0.937, 0.6307, 0.5825], ["C", "1a", 0.9334, 0.1516, 0.1734], ["C", "1a", 0.9775, 0.7779, 0.5706], ["C", "1a", 0.9916, 0.2401, 0.2959], ["H", "1a", 0.2435, 0.4154, 0.9765], ["H", "1a", 0.2584, 0.8953, 0.3787], ["H", "1a", 0.3105, 0.7617, 0.4753], ["H", "1a", 0.3498, 0.0581, 0.1901], ["H", "1a", 0.4499, 0.2116, 0.4103], ["H", "1a", 0.5063, 0.8945, 0.4167], ["H", "1a", 0.4905, 0.7234, 0.7595], ["H", "1a", 0.5385, 0.4019, 0.8595], ["H", "1a", 0.6111, 0.7537, 0.6181], ["H", "1a", 0.641, 0.622, 0.7259], ["H", "1a", 0.6726, 0.8866, 0.9869], ["H", "1a", 0.7308, 0.1198, 0.5873], ["H", "1a", 0.7887, 0.1351, 0.1072], ["H", "1a", 0.8, 0.6115, 1.0072], ["H", "1a", 0.8915, 0.2914, 0.3251], ["H", "1a", 0.9826, 0.2081, 0.8276], ["B", "1a", 0.3492, 0.0942, 0.9286], ["N", "1a", 0.1241, 0.9981, 0.9133], ["N", "1a", 0.4011, 0.0938, 0.7834], ["F", "1a", 0.12, 0.292, 0.6039], ["F", "1a", 0.1304, 0.7533, 0.1328], ["F", "1a", 0.2192, 0.4861, 0.5008], ["F", "1a", 0.282, 0.6064, 0.2093], ["F", "1a", 0.3514, 0.7146, 0.0296], ["F", "1a", 0.3783, 0.2323, 0.985], ["F", "1a", 0.4295, 0.3795, 0.5787], ["F", "1a", 0.4728, 0.0338, 0.0124], ["F", "1a", 0.6374, 0.4655, 0.2475], ["F", "1a", 0.7149, 0.7529, 0.2171], ["F", "1a", 0.7837, 0.3853, 0.4921], ["F", "1a", 0.9276, 0.9551, 0.4297], ["F", "1a", 1.0117, 0.588, 0.6989]], "relaxed_in": "r²SCAN+rVV10", "starting_structure": "a measured one from the Crystallography Open Database"}, "ground_state": {"method": "r²SCAN+rVV10", "program": "our DFT code", "energy_above_hull_meV_per_atom": 312, "magnetic_order": "none"}, "notes_on_the_results": {"notes": ["The basins leave out 4% of the cell, where the density is under 0.001 electrons per bohr³.", "The remaining notes are on the crystal's structure and ground state.", "In our tests on crystals of molecules, so narrow a gap in r²SCAN+rVV10 was typically 25 to 40% narrower than HSE06's, which may itself be too narrow."]}, "run_times": {"this_property": ["Our DFT code, r²SCAN+rVV10 single point with Bader charges (63 atoms, 72 k-points): 44 s on 16 vCPUs (AMD EPYC)."]}}